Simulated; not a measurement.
{"formula": "La3Y5O12", "space_group": "P1", "property": "spin–orbit splittings at the band edges", "method": {"name": "r²SCAN with spin–orbit coupling", "program": "dft", "known_error": "In our tests on 11 semiconductors with no atom heavier than tellurium, r²SCAN's split-off energies were typically 5% under the measured ones (in Carrier and Wei, arXiv:cond-mat/0403409), while its gaps are usually too narrow, and its spin splittings have had only one test against measurement (Sakano et al., arXiv:1205.3005)."}, "notes": ["The bands, and so the gap, were made self-consistent with spin–orbit coupling, with no atom moved.", "Coordinates of k are in the reciprocal axes of the conventional cell.", "The remaining notes are on the crystal's structure and ground state.", "The gap in r²SCAN is typically 20 to 30% too narrow, by our tests."], "structure": {"cell": {"a": 9.408, "b": 9.441, "c": 9.445, "alpha": 109.57, "beta": 109.27, "gamma": 109.32}, "sites": [["La", "1a", 0, 0, 0], ["La", "1a", 0.0273, 0.7492, 0.2207], ["La", "1a", 0.2251, 0.9698, 0.6977], ["La", "1a", 0.2866, 0.4686, 0.254], ["La", "1a", 0.5058, 0.9419, 0.4379], ["La", "1a", 0.7777, 0.4645, 0.7449], ["Y", "1a", 0.0022, 0.4958, 0.5035], ["Y", "1a", 0.2469, 0.2236, 0.4767], ["Y", "1a", 0.2548, 0.7129, 0.9662], ["Y", "1a", 0.468, 0.6835, 0.724], ["Y", "1a", 0.5, 0.4378, 0.9396], ["Y", "1a", 0.5421, 0.2554, 0.2214], ["Y", "1a", 0.7157, 0.9709, 0.1839], ["Y", "1a", 0.7513, 0.2195, 0.9732], ["Y", "1a", 0.7532, 0.7172, 0.4664], ["Y", "1a", 0.9682, 0.1847, 0.7167], ["O", "1a", 0.0151, 0.2586, 0.9928], ["O", "1a", 0.022, 0.7472, 0.9556], ["O", "1a", 0.0258, 0.4427, 0.7256], ["O", "1a", 0.2104, 0.4478, 0.4688], ["O", "1a", 0.2231, 0.2382, 0.7197], ["O", "1a", 0.2451, 0.6814, 0.1925], ["O", "1a", 0.2619, 0.7468, 0.7418], ["O", "1a", 0.2917, 0.0027, 0.4836], ["O", "1a", 0.2969, 0.2114, 0.246], ["O", "1a", 0.4805, 0.9882, 0.1924], ["O", "1a", 0.4921, 0.1882, 0.9511], ["O", "1a", 0.4953, 0.6878, 0.9842], ["O", "1a", 0.5096, 0.4567, 0.701], ["O", "1a", 0.5253, 0.4937, 0.2019], ["O", "1a", 0.5347, 0.7277, 0.5227], ["O", "1a", 0.7065, 0.9496, 0.9294], ["O", "1a", 0.7193, 0.1854, 0.7108], ["O", "1a", 0.7424, 0.4787, 0.4911], ["O", "1a", 0.7683, 0.9591, 0.4349], ["O", "1a", 0.7707, 0.4805, 0.0073], ["O", "1a", 0.798, 0.2522, 0.2419], ["O", "1a", 0.9768, 0.9456, 0.7268], ["O", "1a", 0.98, 0.9919, 0.2482], ["O", "1a", 0.9807, 0.6994, 0.435]], "relaxed_in": "r²SCAN", "starting_structure": "a guess, made by putting other elements into another crystal's structure, and relaxing or resizing it with learned potentials"}, "values": {"r²SCAN_gap_without_the_coupling_eV": 3.99, "r²SCAN_gap_with_the_coupling_eV": 3.98, "valence_top_at": "zone-boundary point k = (0.5, −0.5, 0.5)", "conduction_bottom_at": "Γ", "valence_spin_splitting_meV": 0, "valence_spin_splitting_coefficient_α_eV_Å": "under 0.05", "conduction_spin_splitting_meV": 0, "conduction_spin_splitting_coefficient_α_eV_Å": "under 0.05"}, "ground_state": {"method": "r²SCAN", "program": "dft", "energy_above_hull_meV_per_atom": 26, "magnetic_order": "none"}, "notes_on_the_results": {"notes": ["Without the coupling, neither edge is a threefold level that lies clear of the other bands, so no split-off energy is given.", "Spins at the valence edge: the band's two branches lie within 1 meV of each other. Near the zone-boundary point k = (0.5, −0.5, 0.5) they have no splitting that is linear in k, or one with a coefficient under 0.05 eV Å. The fit gives about 0.031, which is too small to be resolved here.", "Spins at the conduction edge: the band's two branches lie within 1 meV of each other. Near Γ they have no splitting that is linear in k, or one with a coefficient under 0.05 eV Å."]}, "run_times": {"this_property": ["r²SCAN+SOC single point with band energies (40 atoms, 3×3×3 k-mesh, with a search for the band edges over many further k-points): 5.9 min on 16 vCPUs (AMD EPYC)."]}}